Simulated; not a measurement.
{"formula": "CaFe2P2", "space_group": "I4/mmm", "property": "relaxed structure and formation energy", "method": {"name": "r²SCAN", "program": "dft", "known_error": "On magnetic metals in our tests, it missed measured formation enthalpies by 0.08 eV per atom and volumes by 2% on average. Its competing phases and elements may have used any of our builds. Put on one zero, their energies agreed within 0.13 meV per atom in nine of ten, but about one magnetic run in fifty ended in another state."}, "notes": ["A learned potential took the relaxation's first steps, and DFT finished it. No distortion of lower symmetry was looked for, except any that an order of spins or orbitals brings, so the crystal may be unstable against one.", "The hull is built from a list of measured and predicted phases of these elements, in the same method. Most of those were relaxed by a learned potential and then loosely by DFT, which in a few left the potential's cell as it was.", "In our tests the cohesive energies of 22 transition metals missed by 0.4 eV per atom on average, and a compound carries its elements' errors in proportion.", "Our list of phases has no other structure of this formula, so none was compared.", "r²SCAN puts the magnetic metals Cr, Fe and Co too low in energy beside many of their compounds, so one that has been made can seem unstable, most of all where that element is among its competing phases. In our tests, the formation energies of CoSb, Co₂P, Zr₂Co, HfCo₂, FeGe, FeSi and Cr₃Si lay about 0.1 to 0.2 eV per atom above measured ones, but those of Pt's alloys with Cr or Fe (CrPt₃, FePt, FePt₃ and Fe₃Pt) lay about as far below.", "In square sheets of Fe in tetrahedra, r²SCAN gives moments that are too large, and often a gap. Real crystals with such sheets are mostly metals, with smaller moments or, as in FeSe and LiFeAs, no magnetic order.", "r²SCAN can give a metal moments that are too large, or that the real one lacks, and can choose the wrong order."], "caution": "Some of these results are doubtful; see the notes after them.", "structure": {"cell": {"a": 3.79, "c": 11.166}, "sites": [["Ca", "2a", 0, 0, 0], ["Fe", "4d", 0, 0.5, 0.25], ["P", "4e", 0, 0, 0.3601]], "relaxed_in": "r²SCAN", "before_relaxation": {"source": "a measured one from the Crystallography Open Database", "space_group": "I4/mmm", "cell": {"a": 3.855, "c": 9.985}, "sites": [["Ca", "2a", 0, 0, 0], ["Fe", "4d", 0, 0.5, 0.25], ["P", "4e", 0, 0, 0.3643]]}}, "values": {"formation_energy_eV_per_atom": -0.757, "energy_above_hull_meV_per_atom": 0, "cohesive_energy_eV_per_atom": 4.39, "band_gap_eV": 0.0, "states_at_fermi_level_per_eV_per_atom": 0.11, "unenhanced_sommerfeld_coefficient_mJ_per_K2_per_mol_of_atoms": 0.27, "density_g_per_cm3": 4.42, "volume_Å3_per_atom": 16.04, "magnetic_order": "antiferromagnetic", "kind_of_order_is_decided_in_this_method": true, "net_moment_μB_per_formula_unit": 0.0, "dimensions_of_bonding": 3, "is_polar": false, "nearest_neighbours_Å": {"Fe–P": 2.26, "Ca–P": 3.1}, "neighbours": {"Ca": "8 P at 3.10 Å [CaP₈ cube]", "Fe": "4 P at 2.26 Å and 4 Fe at 2.68 Å [FeP₄ tetrahedron, angles 107 to 114°]", "P": "4 Fe at 2.26 Å and 4 Ca at 3.10 Å"}, "shortest_distances_of_other_pairs_Å": {"Ca–Fe": 3.37, "Ca–Ca": 3.79}, "lowest_mixture_of_other_formulas": [{"formula": "CaP", "space_group": "P-62m", "share_of_atoms": 0.4, "formation_energy_eV_per_atom": -1.283, "structure_is_from": "the Materials Project"}, {"formula": "Fe3P", "space_group": "I-4", "share_of_atoms": 0.4, "formation_energy_eV_per_atom": -0.264, "structure_is_from": "the Materials Project"}, {"formula": "FeP", "space_group": "Pnma", "share_of_atoms": 0.2, "formation_energy_eV_per_atom": -0.45, "structure_is_from": "the Materials Project"}], "energy_above_that_mixture_meV_per_atom": -48}, "measured": ["Measured at an unlisted temperature: a = 3.855 Å and c = 9.985 Å (Zeitschrift für Naturforschung B 35, 141, 1980; COD 7221157). The relaxed volume is 8.1% larger. In the measured cell, the relaxed fractional coordinates put every atom within 0.05 Å of its measured place. One Ca atom's 8 nearest Fe in the measured crystal lie at a mean of 3.15 Å, and in the relaxed one the same atoms lie at a mean of 3.37 Å. Either the calculation or the measurement may be at fault, since published coordinates are often much less sure than the cell.", "Measurements find no magnetic order (quoted by Li et al., arXiv:1509.02508, 2015).", "Measured: volume 14.84 Å³/atom (diffraction)."], "notes_on_the_results": {"notes": ["The states at the Fermi level are averaged over about 0.1 eV. Its bands overlap so little that this average may be what gives it most of them, so they and the Sommerfeld coefficient are only rough.", "Its volume ends 8% larger and its cell's c ends 12% longer than in the measured structure from which it began, which is beyond the usual error.", "Through its 8 P, Ca shares faces with 4 Ca, edges with 4 Ca and 8 Fe, and corners with 16 Fe. Through its 4 P, Fe shares edges with 4 Ca and 4 Fe, and corners with 8 Ca and 4 Fe (Fe–P–Fe 114°).", "The formation energy is relative to fcc Ca, ferromagnetic bcc Fe and black P (measured enthalpies usually start from red P or else from white P, which lies higher).", "In its magnetic order, a distortion strains the crystal by up to 1.3%, which is averaged out in the structure that is given.", "It has no gap, as the valence and conduction bands overlap, by at least 0.11 eV."]}, "run_times": {"relaxation_and_ground_state": ["r²SCAN single point, 26 runs: from 5 s (5 atoms, 800 k-points, light settings) to 18 s (10 atoms, 288 k-points, spin-polarised, light settings) on 4 vCPUs (AMD EPYC), summing to 5.2 min.", "r²SCAN single point, 7 runs (spin-polarised): from 9 s (10 atoms, 400 k-points, light settings) to 15 s (10 atoms, 640 k-points) on 16 vCPUs (AMD EPYC), summing to 87 s.", "r²SCAN relaxation, 3 runs (5 atoms, 512 k-points): from 11 s (6 steps) to 29 s (spin-polarised, 10 steps) on 4 vCPUs (AMD EPYC), summing to 52 s.", "r²SCAN relaxation, 6 runs (10 atoms, spin-polarised): from 10 s (256 k-points, 2 steps) to 20 s (256 k-points, 9 steps) on 16 vCPUs (AMD EPYC), summing to 85 s.", "r²SCAN single point with band energies, 4 runs (10 atoms, 640 k-points, spin-polarised): from 13 s (bands at 49 k-points) to 64 s (bands at 757 k-points) on 16 vCPUs (AMD EPYC), summing to 2.0 min.", "Together these used 1.7 vCPU-hours."]}}